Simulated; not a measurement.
{"property": "hyperfine couplings of a paramagnetic defect, as ESR and ENDOR would see them", "host": "rutile GeO₂", "formula": "GeO2", "defect": "Ga on a site of Ge next to a vacancy of O", "symbol": "Ga_Ge–v_O", "charge": 0, "spin_S": "1/2", "method": "Every coupling is calculated by DFT, and not measured, in the plane-wave PAW program VASP 6.6.1 (a patched build), with the tensors as in Szász, Hornos, Marsman and Gali (Phys. Rev. B 88, 075202). Each is under its method's name: the screened hybrid HSE06; DD-PBE0, an unscreened hybrid with a share of 1/ε∞ = 0.249 of exact exchange (with ε∞ from r²SCAN in our DFT code); the meta-GGA r²SCAN; or the GGA PBEsol. With less exact exchange a trapped carrier tends to spread further. The cell has 144 sites, on r²SCAN's lattice from our DFT code, with one mean-value k-point, a cutoff of 405 eV and the PAW files Ga_d_GW, Ge_d_GW and O. The starting structure and the spin came from an earlier search over sites, shapes and spins, in r²SCAN and HSE06 in our DFT code. HSE06 relaxed it at that spin, aiming at forces under 0.05 eV/Å. Each method was then made self-consistent at that one structure and spin, from HSE06's orbitals. To show the one k-point's error, which is probably smaller in the hybrids, PBEsol was also run on a 2×2×2 Monkhorst–Pack mesh. The contact term includes VASP's perturbative term for the core's polarisation at O, which VASP finds with a GGA's potential in every method. It leaves out the frozen core's polarisation at Ga and Ge. The calculation is scalar-relativistic, with no spin–orbit coupling, and so has no g shift and no orbital term. It has no vibrations either. Nuclear spins, moments and abundances are from EasySpin's table, after Stone (IAEA INDC(NDS)-0658 and 0650).", "lab_check": "For nuclei other than transition-metal guests' own, the method passed its check against 73 measured couplings of 45 centres: HSE06's median error in a coupling's size was 7%, with 65 within 30%. DD-PBE0's was 7%, r²SCAN's 10% and PBEsol's 19%. HSE06's median error in 16 measured quadrupole couplings' sizes was 8%, and 58 of 71 centres had the point group of their source's model. Signs weren't checked, and many of the measured values were read from abstracts or from others' tables. Another 8 measured centres have no finished calculation.", "known_error": "In tests in HSE06 on a few centres, the largest coupling of the atom with the most spin changed by up to 7% in a cell twice as large (5 centres, in SiC, AlN, Si₃N₄ and HfO₂), by up to 3% with a higher cutoff and finer grids (9 centres), and by under 1% when relaxed further (10). In the first two of those tests, weaker couplings changed by up to 11% and 6%. All of those were at the Γ point. For five more centres in smaller cells of InGaZnO₄, In₂O₃ and ZnO, three of them at a mean-value point, the higher cutoff and finer grids changed none by over 4%. In narrower gaps the spin reaches further, and the errors are larger: for Se⁺ in Si, in PBEsol, 512 sites on a mesh changed the nearest Si's coupling by about 20%, and a weaker one by over a factor of two. Each PAW file was tested on a few small radicals or free ions, against all-electron X2C in PySCF in the same functional, with the coupling's operator by our own code. Each isotope below has VASP's error in a for the worst test with s-like spin, and for the worst with pure p or d spin, whose a comes from polarisation alone, where there was such a test. Those errors are percentages of the all-electron HSE06 value, and a positive one lies on the side away from zero. With p or d spin, much of r²SCAN's and PBEsol's difference from HSE06 in a is this error in the core's treatment, so b and the atoms' spins compare the functionals more fairly. The field gradients weren't tested in that way. Quadrupole couplings of B, Zn, Ga, Ge and In may be somewhat off. Searching 61 defects again, with three times the random moves, found a lower state at 7 of their 183 stable charges (4%).", "definitions": "Couplings are for H = S·A·I, with the state's whole spin S, and include the sign of the isotope's magnetic moment. The isotropic part a is the contact term. The axial part b is half of the dipolar principal value of largest size, so an axial tensor has a + 2b along its axis and a − b across it. At g = 2, 28.0 MHz splits a line by 1 mT. Vzz is the electric field gradient's principal value of largest size, and η is |Vxx − Vyy|/|Vzz|. In the methods other than HSE06, b and Vzz are from the principal values whose axes lie nearest to HSE06's. An atom's spin is the net spin, in electrons, of all the space that is nearer to it than to any other atom, so a vacancy's is shared among its neighbours. The parts by angular momentum are those within its PAW sphere, which misses much of a diffuse orbital and can take in some of a neighbour's. Places are in Å from the defect's middle. They and the axes are in the Cartesian frame of the primitive cell below. A small v is a vacancy.", "notes": ["In the search this charge was never the lowest, at any Fermi level in the gap, so it would be seen only out of equilibrium, as after light or irradiation."], "structure_in_HSE06": {"in_words": "One Ga lies on a 6-fold site of Ge, with 5 O at 1.86 to 1.95 Å. A 3-fold site of O is empty, 2.02 Å from the Ga.", "atoms_as_element_x_y_z_spin": ["Ga -0.48 -0.47 -0.75 0.08", "O -1.28 -1.28 -2.23 0.00", "O -1.25 -1.25 0.79 0.08", "Ge -0.39 -0.39 2.20 0.38", "O 0.47 0.47 -2.16 0.00", "O -1.73 1.01 -0.66 0.01", "O 1.01 -1.73 -0.66 0.01", "Ge 1.96 1.96 0.76 0.06", "O 0.94 2.62 -0.64 0.01", "O 2.62 0.94 -0.64 0.01", "O 2.64 0.95 2.15 0.03", "O 0.95 2.64 2.15 0.03"]}, "spin_on_all_atoms_by_element": {"HSE06": {"Ga": 0.08, "Ge": 0.49, "O": 0.43}, "DD-PBE0": {"Ga": 0.08, "Ge": 0.49, "O": 0.43}, "r²SCAN": {"Ga": 0.07, "Ge": 0.48, "O": 0.44}, "PBEsol": {"Ga": 0.07, "Ge": 0.45, "O": 0.47}, "PBEsol on the mesh": {"Ga": 0.07, "Ge": 0.46, "O": 0.47}}, "isotopes": {"⁶⁹Ga": {"I": "3/2", "γ/2π_MHz/T": 10.248, "Q_barn": 0.171, "natural_abundance_percent": 60.108, "tests_on_radicals": {"with s-like spin": {"all_electron_a_in_HSE06_MHz": 1783, "VASP's_error_percent": {"HSE06": -1, "r²SCAN": -3, "PBEsol": 0}}, "with pure p spin": {"all_electron_a_in_HSE06_MHz": -310, "VASP's_error_percent": {"HSE06": 22, "r²SCAN": 31, "PBEsol": 5}}, "VASP's_error_in_b_in_HSE06_percent": -2}}, "⁷³Ge": {"I": "9/2", "γ/2π_MHz/T": -1.49, "Q_barn": -0.19, "natural_abundance_percent": 7.73, "tests_on_radicals": {"with s-like spin": {"all_electron_a_in_HSE06_MHz": -209, "VASP's_error_percent": {"HSE06": -3, "r²SCAN": -4, "PBEsol": 0}}, "with pure p spin": {"all_electron_a_in_HSE06_MHz": -60.2, "VASP's_error_percent": {"HSE06": -12, "r²SCAN": -18, "PBEsol": 1}}, "VASP's_error_in_b_in_HSE06_percent": -1}}, "¹⁷O": {"I": "5/2", "γ/2π_MHz/T": -5.774, "Q_barn": -0.0256, "natural_abundance_percent": 0.038, "tests_on_radicals": {"with s-like spin": {"all_electron_a_in_HSE06_MHz": -275, "VASP's_error_percent": {"HSE06": 3, "r²SCAN": 15, "PBEsol": 6}}, "with pure p spin": {"all_electron_a_in_HSE06_MHz": -58.8, "VASP's_error_percent": {"HSE06": 5, "r²SCAN": 69, "PBEsol": 19}}, "VASP's_error_in_b_in_HSE06_percent": 2}}}, "about_the_shells": "No symmetry was imposed on the runs. The approximate point group has those of the crystal's operations that keep the nearby atoms within 0.07 Å (0.2 Å in a flexible network, if its bonds match), and the main spins and their couplings within 15%, in HSE06 or on a mesh if one was run. Spins and tensors are averaged over it, since the supercell and its k-point often have less symmetry than the defect. Where they split like nuclei by more than that, the group found is too low. A shell is the nuclei of one element that lie about as far from the defect's middle and whose principal values match within about 5% of the largest, by symmetry or by chance. Its values are their mean, and its place, neighbours and axis are those of one of them. Only the defect's own atoms, those with the most spin and the most strongly coupled are given, and none that lies nearly as close to the defect's image in the next cell. The values are for one frozen structure, whose spin can be gathered on fewer atoms than ESR finds. A real centre that hops or tunnels between like distortions shows their average, and one on another of the host's sites may differ.", "approximate_point_group": "Cs", "shells": [{"nucleus": "⁶⁹Ga", "count": 1, "role": "the defect's own", "place_Å": "-0.48 -0.47 -0.75", "from_the_nearest_atom_with_the_most_spin_Å": 2.95, "neighbours": "5 O at 1.86 to 1.95 Å", "spin_on_each_atom": {"HSE06": 0.079, "DD-PBE0": 0.079, "r²SCAN": 0.075, "PBEsol": 0.072, "PBEsol on the mesh": 0.073}, "spin_in_its_sphere_in_HSE06": {"s": 0.008, "p": 0.01, "d": 0.007}, "isotropic_a_MHz": {"HSE06": 156, "DD-PBE0": 157, "r²SCAN": 169, "PBEsol": 195, "PBEsol on the mesh": 198}, "axial_b_MHz": {"HSE06": 9.63, "DD-PBE0": 9.69, "r²SCAN": 9.51, "PBEsol": 9.04, "PBEsol on the mesh": 9.16}, "principal_values_in_HSE06_MHz": [175, 147, 147], "axis_of_b_in_HSE06": "0.50 0.50 0.71", "quadrupole_coupling_eQVzz/h_MHz": {"HSE06": 25.1, "DD-PBE0": 25.1, "r²SCAN": 24.4, "PBEsol": 24.2, "PBEsol on the mesh": 24.1}, "η_in_HSE06": 0.71}, {"nucleus": "⁷³Ge", "count": 1, "role": "the one with the most spin in HSE06", "place_Å": "-0.39 -0.39 2.20", "neighbours": "5 O at 1.86 to 1.93 Å", "spin_on_each_atom": {"HSE06": 0.376, "DD-PBE0": 0.375, "r²SCAN": 0.358, "PBEsol": 0.31, "PBEsol on the mesh": 0.313}, "spin_in_its_sphere_in_HSE06": {"s": 0.122, "p": 0.092, "d": 0.018}, "isotropic_a_MHz": {"HSE06": -435, "DD-PBE0": -435, "r²SCAN": -419, "PBEsol": -385, "PBEsol on the mesh": -389}, "axial_b_MHz": {"HSE06": -11.9, "DD-PBE0": -11.9, "r²SCAN": -11.4, "PBEsol": -9.21, "PBEsol on the mesh": -9.29}, "principal_values_in_HSE06_MHz": [-459, -423, -423], "axis_of_b_in_HSE06": "-0.53 -0.53 0.66", "quadrupole_coupling_eQVzz/h_MHz": {"HSE06": -18.8, "DD-PBE0": -18.8, "r²SCAN": -17.6, "PBEsol": -13.4, "PBEsol on the mesh": -13.9}, "η_in_HSE06": 0.8}, {"nucleus": "¹⁷O", "count": 1, "place_Å": "-1.25 -1.25 0.79", "from_the_nearest_atom_with_the_most_spin_Å": 1.86, "neighbours": "2 Ge at 1.86 to 1.88 Å and 1 Ga at 1.89 Å", "spin_on_each_atom": {"HSE06": 0.082, "DD-PBE0": 0.083, "r²SCAN": 0.081, "PBEsol": 0.077, "PBEsol on the mesh": 0.079}, "spin_in_its_sphere_in_HSE06": {"s": 0.014, "p": 0.054}, "isotropic_a_MHz": {"HSE06": -130, "DD-PBE0": -130, "r²SCAN": -127, "PBEsol": -119, "PBEsol on the mesh": -120}, "core's_part_of_a_in_HSE06_MHz": 6.88, "axial_b_MHz": {"HSE06": -11.5, "DD-PBE0": -11.6, "r²SCAN": -11.5, "PBEsol": -10.3, "PBEsol on the mesh": -10.8}, "principal_values_in_HSE06_MHz": [-153, -118, -118], "axis_of_b_in_HSE06": "0.67 0.67 0.30", "quadrupole_coupling_eQVzz/h_MHz": {"HSE06": 8.13, "DD-PBE0": 8.12, "r²SCAN": 8.0, "PBEsol": 8.03, "PBEsol on the mesh": 8.05}, "η_in_HSE06": 0.46}, {"nucleus": "¹⁷O", "count": 2, "place_Å": "-1.73 0.99 2.18", "from_the_nearest_atom_with_the_most_spin_Å": 1.93, "neighbours": "3 Ge at 1.87 to 1.93 Å", "spin_on_each_atom": {"HSE06": 0.058, "DD-PBE0": 0.058, "r²SCAN": 0.057, "PBEsol": 0.055, "PBEsol on the mesh": 0.054}, "spin_in_its_sphere_in_HSE06": {"s": 0.008, "p": 0.037}, "isotropic_a_MHz": {"HSE06": -73.1, "DD-PBE0": -73.1, "r²SCAN": -72.5, "PBEsol": -66.7, "PBEsol on the mesh": -67.9}, "core's_part_of_a_in_HSE06_MHz": 5.11, "axial_b_MHz": {"HSE06": -7.82, "DD-PBE0": -7.89, "r²SCAN": -8.01, "PBEsol": -7.2, "PBEsol on the mesh": -6.96}, "principal_values_in_HSE06_MHz": [-88.7, -65.4, -65.1], "axis_of_b_in_HSE06": "0.91 -0.35 -0.21", "quadrupole_coupling_eQVzz/h_MHz": {"HSE06": 7.91, "DD-PBE0": 7.9, "r²SCAN": 7.75, "PBEsol": 7.71, "PBEsol on the mesh": 7.71}, "η_in_HSE06": 0.1}, {"nucleus": "¹⁷O", "count": 1, "place_Å": "0.48 0.48 3.66", "from_the_nearest_atom_with_the_most_spin_Å": 1.91, "neighbours": "3 Ge at 1.86 to 1.91 Å", "spin_on_each_atom": {"HSE06": 0.051, "DD-PBE0": 0.051, "r²SCAN": 0.049, "PBEsol": 0.048, "PBEsol on the mesh": 0.049}, "spin_in_its_sphere_in_HSE06": {"s": 0.006, "p": 0.037}, "isotropic_a_MHz": {"HSE06": -52.7, "DD-PBE0": -52.7, "r²SCAN": -52.4, "PBEsol": -47.5, "PBEsol on the mesh": -47.1}, "core's_part_of_a_in_HSE06_MHz": 5.54, "axial_b_MHz": {"HSE06": -7.88, "DD-PBE0": -7.95, "r²SCAN": -7.73, "PBEsol": -6.94, "PBEsol on the mesh": -7.18}, "principal_values_in_HSE06_MHz": [-68.5, -44.9, -44.8], "axis_of_b_in_HSE06": "0.26 0.26 0.93", "quadrupole_coupling_eQVzz/h_MHz": {"HSE06": 8.04, "DD-PBE0": 8.03, "r²SCAN": 7.89, "PBEsol": 7.89, "PBEsol on the mesh": 7.9}, "η_in_HSE06": 0.12}, {"nucleus": "⁷³Ge", "count": 1, "place_Å": "-2.58 -2.58 0.75", "from_the_nearest_atom_with_the_most_spin_Å": 3.41, "neighbours": "6 O at 1.88 to 1.90 Å", "spin_on_each_atom": {"HSE06": 0.017, "DD-PBE0": 0.017, "r²SCAN": 0.018, "PBEsol": 0.019, "PBEsol on the mesh": 0.018}, "spin_in_its_sphere_in_HSE06": {"s": 0.011, "p": 0.009, "d": 0.003}, "isotropic_a_MHz": {"HSE06": -37.8, "DD-PBE0": -37.6, "r²SCAN": -43.4, "PBEsol": -49.4, "PBEsol on the mesh": -46.9}, "axial_b_MHz": {"HSE06": -1.23, "DD-PBE0": -1.24, "r²SCAN": -1.18, "PBEsol": -1.06, "PBEsol on the mesh": -1.1}, "principal_values_in_HSE06_MHz": [-40.3, -36.6, -36.6], "axis_of_b_in_HSE06": "0.71 0.71 -0.03", "quadrupole_coupling_eQVzz/h_MHz": {"HSE06": 13.2, "DD-PBE0": 13.2, "r²SCAN": 12.4, "PBEsol": 12.5, "PBEsol on the mesh": 12.3}, "η_in_HSE06": 0.1}, {"nucleus": "¹⁷O", "count": 2, "place_Å": "2.64 0.95 2.15", "from_the_nearest_atom_with_the_most_spin_Å": 3.32, "neighbours": "3 Ge at 1.85 to 1.94 Å", "spin_on_each_atom": {"HSE06": 0.025, "DD-PBE0": 0.025, "r²SCAN": 0.026, "PBEsol": 0.025, "PBEsol on the mesh": 0.025}, "spin_in_its_sphere_in_HSE06": {"s": 0.002, "p": 0.013}, "isotropic_a_MHz": {"HSE06": -17.6, "DD-PBE0": -17.5, "r²SCAN": -19.8, "PBEsol": -20.3, "PBEsol on the mesh": -19.2}, "core's_part_of_a_in_HSE06_MHz": 1.95, "axial_b_MHz": {"HSE06": -3.02, "DD-PBE0": -3.05, "r²SCAN": -3.38, "PBEsol": -2.85, "PBEsol on the mesh": -2.91}, "principal_values_in_HSE06_MHz": [-23.6, -14.7, -14.5], "axis_of_b_in_HSE06": "0.84 0.18 0.52", "quadrupole_coupling_eQVzz/h_MHz": {"HSE06": 7.57, "DD-PBE0": 7.56, "r²SCAN": 7.37, "PBEsol": 7.29, "PBEsol on the mesh": 7.3}, "η_in_HSE06": 0.21}, {"nucleus": "⁷³Ge", "count": 1, "place_Å": "1.96 1.96 0.76", "from_the_nearest_atom_with_the_most_spin_Å": 3.63, "neighbours": "5 O at 1.79 to 1.85 Å", "spin_on_each_atom": {"HSE06": 0.063, "DD-PBE0": 0.063, "r²SCAN": 0.063, "PBEsol": 0.062, "PBEsol on the mesh": 0.06}, "spin_in_its_sphere_in_HSE06": {"s": 0.005, "p": 0.007, "d": 0.004}, "isotropic_a_MHz": {"HSE06": -18.8, "DD-PBE0": -18.6, "r²SCAN": -26.6, "PBEsol": -31.9, "PBEsol on the mesh": -29.6}, "axial_b_MHz": {"HSE06": -1.2, "DD-PBE0": -1.19, "r²SCAN": -1.25, "PBEsol": -1.2, "PBEsol on the mesh": -1.2}, "principal_values_in_HSE06_MHz": [-21.2, -17.6, -17.5], "axis_of_b_in_HSE06": "0.71 0.71 -0.02", "quadrupole_coupling_eQVzz/h_MHz": {"HSE06": -25.4, "DD-PBE0": -25.4, "r²SCAN": -21.7, "PBEsol": -21.0, "PBEsol on the mesh": -20.9}, "η_in_HSE06": 0.67}], "agreement_between_methods": {"about": "Each is against HSE06. The overlap is 1 − Σ|s − s′|/Σ(|s| + |s′|) over all atoms, and is 1 where their spins are the same. The counts and the mean are over the shells above that have a principal value of 5 MHz or more in HSE06, and the mean is of the changes' sizes, in the principal value whose axis lies nearest to that of HSE06's largest. DD-PBE0 has nearly HSE06's share of exact exchange in this host, so their agreement is little test.", "DD-PBE0": {"overlap_of_the_atoms'_spins": 1.0, "shells_with_the_same_sign_of_a": "8 of 8", "same_strongest_shell": true, "mean_change_in_the_largest_principal_value_percent": 0}, "r²SCAN": {"overlap_of_the_atoms'_spins": 0.97, "shells_with_the_same_sign_of_a": "8 of 8", "same_strongest_shell": true, "mean_change_in_the_largest_principal_value_percent": 10}, "PBEsol": {"overlap_of_the_atoms'_spins": 0.91, "shells_with_the_same_sign_of_a": "8 of 8", "same_strongest_shell": true, "mean_change_in_the_largest_principal_value_percent": 20}}, "host_crystal": {"space_group": "P4_2/mnm", "primitive_cell_Å": ["0.0000 0.0000 2.8701", "4.4116 0.0000 0.0000", "0.0000 4.4116 0.0000"], "supercell_matrix": [[3, 0, 2], [-3, 2, 0], [-3, 0, 2]], "nearest_image_Å": 12.3}, "run_times": ["a rough start in PBEsol or PBEsol+U, an HSE06 relaxation, and the couplings in HSE06 and then in the three other methods, and in PBEsol on a mesh, in VASP (143 atoms): 8,544 s on 16 vCPUs (AMD EPYC)."]}